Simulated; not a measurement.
{"material": "amorphous Al₀.₈Zr₀.₂O₁.₁₆N₀.₂₉ on 4H-SiC", "family": "amorphous insulators on GaN and silicon carbide", "design": {"channel": "4H-SiC", "host": "Al", "guest": "Zr", "share": 0.2, "nitrogen": 0.2}, "what": "one cell of amorphous Al₀.₈Zr₀.₂O₁.₁₆N₀.₂₉", "formula": "Al40Zr10N14O59", "method": "Quenched from the melt with the learned potential PET-MAD, which also gave the vibrations, and relaxed with its cell in r²SCAN (our DFT code). The gap with vibrations is from one snapshot, so its difference from the gap at rest is noisy. A gap is at Γ. It passes over one filled level for every 20 anions, and up to as many empty ones that are spread over fewer than ten atoms. The optical permittivity is from r²SCAN in VASP.", "check_against_measurements": {"summary": "Barriers for holes were compared with 18 photoemission values from three groups, mostly of simple oxides on GaN. A change of insulator within one group's values was 0.63 eV off, against 1.03 eV for predicting no change, but among the metal oxides alone it was hardly better than predicting no change. Barriers for electrons failed the same check (1.6 eV off, no better than no change), and oxynitrides, the interface's own dipole and the other properties are unchecked.", "properties": {"barrier for holes": {"bar": "missed, with an error in a change of 0.63 eV, where 0.5 was allowed and predicting no change gives 1.03", "least_change_taken_as_resolved": "0.65 eV"}}, "failed": {"barrier for electrons": "an error in a change of 1.63 eV, against a bar of 0.50 and 1.60 for predicting no change"}}, "known_limit": "Against 12 measured cases on GaN and SiC, ten of this method's conduction edges were within about 0.8 eV, as often high as low. MgO's was about 3 eV too low, and that of an oxide of Al and Ti 1.5 eV too high. So a change in the barrier for electrons between insulators was no better than predicting none.", "caveats": ["By our own rule, a cell is partly crystallised if its cations' strongest Bragg peak is over half a perfect crystal's. Glassy ones have 0.15 to 0.4 of it, and some lie between.", "The hybrid's gaps of these glasses can miss those of real films by about 2 eV either way. Silica's is 9.9 eV against a measured 8.9 (Afanas'ev and Stesmans, 2000), and MgO's barriers on GaN are 2.3 eV for holes and 0.1 for electrons, against a measured 1.2 and 2.8 (Supardan and colleagues, 2019)."], "quench_ps": 14.4, "partly_crystallised": false, "gap_ev": {"r2scan": 3.788, "hse06": 4.736, "dielectric_dependent_pbe0": 5.916, "dielectric_dependent_pbe0_with_vibrations": 5.818}, "cations": {"Al": {"anions_around": 4.275, "median_bond_angstrom": 1.821}, "Zr": {"anions_around": 5.9, "median_bond_angstrom": 2.125}}, "largest_force_left_ev_angstrom": 0.053, "structure_from_learned_potential": {"lattice_angstrom": [[11.465, 0.0, 0.0], [0.0, 11.465, 0.0], [0.0, 0.0, 11.465]], "sites_fractional": [["Al", 0.3541, 0.8421, 0.5272], ["Al", 0.7042, 0.7324, 0.5674], ["O", 0.5996, 0.683, 0.9443], ["Al", 0.5983, 0.3201, 0.0152], ["N", 0.7302, 0.4916, 0.2611], ["O", 0.5967, 0.4703, 0.0412], ["O", 0.4765, 0.8558, 0.8336], ["Al", 0.6139, 0.8346, 0.9823], ["Al", 0.3765, 0.6078, 0.2534], ["O", 0.8582, 0.1083, 0.9288], ["Al", 0.952, 0.7485, 0.263], ["O", 0.4653, 0.2474, 0.0052], ["Al", 0.1892, 0.1031, 0.812], ["N", 0.3278, 0.3817, 0.8555], ["N", 0.5932, 0.898, 0.2929], ["N", 0.3632, 0.2915, 0.3222], ["Al", 0.9654, 0.4761, 0.9779], ["Zr", 0.7595, 0.0922, 0.6097], ["N", 0.5051, 0.9164, 0.0701], ["Al", 0.7538, 0.4692, 0.1029], ["O", 0.8257, 0.4467, 0.4622], ["O", 0.9769, 0.8244, 0.521], ["O", 0.9358, 0.2422, 0.573], ["O", 0.6154, 0.7401, 0.6958], ["Zr", 0.3748, 0.9739, 0.9412], ["Al", 0.7451, 0.8578, 0.2342], ["O", 0.9306, 0.3225, 0.9236], ["O", 0.2875, 0.4718, 0.507], ["Al", 0.1998, 0.7929, 0.1954], ["O", 0.5001, 0.2643, 0.7288], ["O", 0.7596, 0.4517, 0.7468], ["Al", 0.0054, 0.1675, 0.9367], ["Al", 0.8136, 0.5858, 0.3637], ["O", 0.4614, 0.9439, 0.5305], ["O", 0.6823, 0.6368, 0.4453], ["Al", 0.3017, 0.6156, 0.5657], ["O", 0.2269, 0.581, 0.2938], ["O", 0.95, 0.4355, 0.1305], ["Al", 0.2452, 0.581, 0.0122], ["Al", 0.9564, 0.1795, 0.4345], ["O", 0.4924, 0.1334, 0.2265], ["O", 0.3802, 0.6268, 0.9197], ["O", 0.5878, 0.1031, 0.4634], ["Al", 0.6325, 0.3485, 0.7439], ["O", 0.8181, 0.669, 0.6599], ["Al", 0.8481, 0.7285, 0.0258], ["O", 0.3859, 0.7059, 0.4767], ["Al", 0.4069, 0.2475, 0.8522], ["O", 0.496, 0.2973, 0.4995], ["O", 0.6906, 0.9067, 0.8666], ["N", 0.1184, 0.5067, 0.9456], ["O", 0.2186, 0.9094, 0.4796], ["Zr", 0.9975, 0.6761, 0.6473], ["Al", 0.591, 0.9455, 0.4452], ["O", 0.101, 0.1298, 0.444], ["Al", 0.1153, 0.7977, 0.4564], ["O", 0.3597, 0.5362, 0.1109], ["O", 0.5999, 0.0368, 0.6881], ["O", 0.1202, 0.347, 0.3582], ["Al", 0.1884, 0.3651, 0.9232], ["Al", 0.1533, 0.07, 0.1221], ["Al", 0.5969, 0.8906, 0.7417], ["O", 0.5554, 0.4903, 0.7834], ["Al", 0.798, 0.2495, 0.95], ["O", 0.7346, 0.8197, 0.0816], ["Al", 0.1879, 0.0491, 0.5374], ["Al", 0.1831, 0.876, 0.741], ["O", 0.002, 0.5018, 0.6423], ["O", 0.7262, 0.0488, 0.1738], ["O", 0.0299, 0.1594, 0.0902], ["O", 0.7188, 0.263, 0.6429], ["N", 0.5286, 0.6636, 0.1919], ["O", 0.9681, 0.6091, 0.3598], ["O", 0.2928, 0.0847, 0.0574], ["N", 0.8245, 0.5724, 0.9735], ["O", 0.0865, 0.0251, 0.9104], ["N", 0.1468, 0.6632, 0.5353], ["O", 0.203, 0.3198, 0.0797], ["O", 0.9745, 0.7444, 0.1097], ["O", 0.4688, 0.5159, 0.3522], ["Zr", 0.4694, 0.1415, 0.6033], ["Al", 0.7784, 0.3617, 0.3412], ["O", 0.1918, 0.7139, 0.065], ["Zr", 0.6971, 0.6048, 0.8101], ["Al", 0.834, 0.9661, 0.865], ["Al", 0.6025, 0.5836, 0.3105], ["O", 0.8528, 0.0108, 0.7214], ["O", 0.1241, 0.2346, 0.8564], ["Zr", 0.8702, 0.3909, 0.6204], ["Zr", 0.0445, 0.3086, 0.1949], ["O", 0.1405, 0.9199, 0.124], ["O", 0.0682, 0.7788, 0.7694], ["O", 0.6666, 0.2825, 0.8798], ["O", 0.3522, 0.6137, 0.7101], ["O", 0.3045, 0.147, 0.5173], ["O", 0.9069, 0.8414, 0.9238], ["O", 0.8654, 0.0607, 0.4671], ["O", 0.1969, 0.154, 0.2437], ["O", 0.7981, 0.7101, 0.2662], ["Al", 0.7662, 0.1899, 0.2111], ["Al", 0.4022, 0.4021, 0.4305], ["O", 0.152, 0.0187, 0.6836], ["N", 0.7201, 0.8855, 0.5221], ["Zr", 0.1256, 0.5243, 0.4096], ["N", 0.8962, 0.2494, 0.299], ["Al", 0.3632, 0.7474, 0.8053], ["O", 0.6678, 0.2586, 0.3188], ["Al", 0.5013, 0.5945, 0.046], ["Al", 0.2253, 0.221, 0.383], ["Al", 0.5767, 0.0166, 0.1795], ["Al", 0.5259, 0.2147, 0.3606], ["N", 0.7397, 0.2954, 0.0907], ["N", 0.252, 0.8544, 0.8863], ["O", 0.0973, 0.7889, 0.3075], ["O", 0.3415, 0.7816, 0.2448], ["O", 0.3063, 0.8218, 0.6719], ["Al", 0.4865, 0.8147, 0.204], ["N", 0.3493, 0.1018, 0.812], ["Zr", 0.0848, 0.8354, 0.9723], ["O", 0.8846, 0.8936, 0.3027], ["Al", 0.8637, 0.9092, 0.4546], ["Al", 0.4019, 0.5076, 0.8084], ["Zr", 0.3462, 0.2362, 0.1512]]}, "structure_after_r2scan": {"lattice_angstrom": [[11.574, 0.124, -0.159], [0.124, 11.251, 0.134], [-0.159, 0.134, 11.58]], "sites_fractional": [["Al", 0.3518, 0.8465, 0.5313], ["Al", 0.705, 0.7318, 0.5659], ["O", 0.5981, 0.6823, 0.943], ["Al", 0.5986, 0.3131, 0.0161], ["N", 0.7324, 0.4969, 0.2576], ["O", 0.5946, 0.4664, 0.0391], ["O", 0.4738, 0.8568, 0.833], ["Al", 0.6156, 0.8346, 0.9835], ["Al", 0.3811, 0.6101, 0.2414], ["O", 0.8607, 0.1039, 0.9329], ["Al", 0.9513, 0.7534, 0.2656], ["O", 0.4652, 0.245, 0.0032], ["Al", 0.1827, 0.1042, 0.8122], ["N", 0.3207, 0.382, 0.854], ["N", 0.5915, 0.8998, 0.2895], ["N", 0.3675, 0.292, 0.3198], ["Al", 0.9663, 0.4759, 0.9818], ["Zr", 0.7607, 0.0905, 0.6065], ["N", 0.5092, 0.9216, 0.0661], ["Al", 0.7469, 0.4706, 0.1013], ["O", 0.8264, 0.4491, 0.4614], ["O", 0.9752, 0.8211, 0.5191], ["O", 0.9249, 0.24, 0.5762], ["O", 0.6203, 0.7425, 0.695], ["Zr", 0.3685, 0.9707, 0.9447], ["Al", 0.7473, 0.8714, 0.2305], ["O", 0.9298, 0.3203, 0.934], ["O", 0.2898, 0.4728, 0.4973], ["Al", 0.1984, 0.7712, 0.2026], ["O", 0.4956, 0.2621, 0.7305], ["O", 0.7547, 0.4476, 0.7513], ["Al", 0.0068, 0.1632, 0.9423], ["Al", 0.8135, 0.59, 0.3642], ["O", 0.4622, 0.9437, 0.5268], ["O", 0.6797, 0.6382, 0.4423], ["Al", 0.2988, 0.6128, 0.5665], ["O", 0.2291, 0.6007, 0.2784], ["O", 0.9652, 0.4378, 0.1336], ["Al", 0.2449, 0.5741, 0.008], ["Al", 0.9554, 0.1808, 0.4406], ["O", 0.5021, 0.1465, 0.2192], ["O", 0.3807, 0.6243, 0.9193], ["O", 0.5862, 0.1038, 0.4583], ["Al", 0.6294, 0.3433, 0.7476], ["O", 0.8198, 0.662, 0.6539], ["Al", 0.8512, 0.7278, 0.0287], ["O", 0.3783, 0.7082, 0.4825], ["Al", 0.4035, 0.2461, 0.852], ["O", 0.5014, 0.3023, 0.4966], ["O", 0.6896, 0.9064, 0.8679], ["N", 0.1138, 0.5103, 0.9402], ["O", 0.2141, 0.9147, 0.4821], ["Zr", 0.9985, 0.6691, 0.6478], ["Al", 0.5884, 0.9444, 0.4411], ["O", 0.1028, 0.1434, 0.4482], ["Al", 0.1134, 0.8007, 0.46], ["O", 0.3622, 0.5279, 0.1081], ["O", 0.6008, 0.0355, 0.6831], ["O", 0.1297, 0.3555, 0.3503], ["Al", 0.1822, 0.3654, 0.9175], ["Al", 0.1613, 0.0615, 0.1348], ["Al", 0.5931, 0.8911, 0.7455], ["O", 0.5526, 0.4873, 0.7877], ["Al", 0.7996, 0.2471, 0.9552], ["O", 0.738, 0.8207, 0.0814], ["Al", 0.1885, 0.0557, 0.5416], ["Al", 0.1777, 0.8756, 0.7415], ["O", 0.9978, 0.4923, 0.6568], ["O", 0.7276, 0.0448, 0.1789], ["O", 0.0368, 0.1498, 0.0941], ["O", 0.7105, 0.2612, 0.6438], ["N", 0.5292, 0.6638, 0.1825], ["O", 0.9679, 0.6068, 0.3583], ["O", 0.2956, 0.0797, 0.0686], ["N", 0.822, 0.5713, 0.9767], ["O", 0.086, 0.021, 0.9079], ["N", 0.144, 0.6567, 0.5345], ["O", 0.201, 0.3184, 0.0748], ["O", 0.9753, 0.74, 0.1161], ["O", 0.4708, 0.5216, 0.3478], ["Zr", 0.4752, 0.1466, 0.5965], ["Al", 0.7825, 0.3644, 0.3409], ["O", 0.1926, 0.7062, 0.065], ["Zr", 0.6938, 0.6024, 0.8134], ["Al", 0.8324, 0.964, 0.8665], ["Al", 0.604, 0.5868, 0.3066], ["O", 0.85, 0.0081, 0.7239], ["O", 0.1164, 0.2354, 0.8566], ["Zr", 0.8631, 0.3933, 0.6237], ["Zr", 0.0463, 0.3007, 0.1978], ["O", 0.143, 0.9103, 0.1272], ["O", 0.0663, 0.7765, 0.7652], ["O", 0.6659, 0.275, 0.884], ["O", 0.351, 0.6143, 0.7101], ["O", 0.3066, 0.1506, 0.5198], ["O", 0.9089, 0.8366, 0.9248], ["O", 0.8681, 0.0598, 0.4693], ["O", 0.2023, 0.1533, 0.2496], ["O", 0.7984, 0.7205, 0.2736], ["Al", 0.7691, 0.1881, 0.2167], ["Al", 0.4051, 0.4063, 0.4243], ["O", 0.1483, 0.0238, 0.684], ["N", 0.7216, 0.8869, 0.5167], ["Zr", 0.1312, 0.5335, 0.3942], ["N", 0.8992, 0.25, 0.3013], ["Al", 0.3614, 0.7487, 0.8045], ["O", 0.674, 0.2599, 0.3219], ["Al", 0.499, 0.5932, 0.0409], ["Al", 0.2319, 0.2252, 0.3837], ["Al", 0.576, 0.0217, 0.176], ["Al", 0.5302, 0.2204, 0.3561], ["N", 0.7422, 0.2939, 0.0932], ["N", 0.25, 0.8491, 0.8858], ["O", 0.0968, 0.788, 0.3125], ["O", 0.3455, 0.7839, 0.2362], ["O", 0.3025, 0.8287, 0.6733], ["Al", 0.4876, 0.8179, 0.1992], ["N", 0.3405, 0.1021, 0.8214], ["Zr", 0.0875, 0.8327, 0.9749], ["O", 0.8877, 0.9026, 0.3006], ["Al", 0.8622, 0.908, 0.4505], ["Al", 0.4005, 0.5053, 0.8098], ["Zr", 0.3458, 0.24, 0.1475]]}, "run_times": ["r²SCAN and HSE06 on the channel's crystal in our DFT code (8 atoms): 8 s on 16 vCPUs (Intel Xeon).", "melt, quench and vibrations of the glass with PET-MAD, 6 runs (123 atoms): 2,378 to 3,156 s each on 4 vCPUs (AMD EPYC).", "r²SCAN relaxation of the glass in our DFT code, 6 runs (123 atoms): 131 to 449 s each on 16 vCPUs (Intel Xeon).", "levels of the glass in our DFT code, once with HSE06 and twice with dielectric-dependent PBE0, 6 runs (123 atoms): 229 to 323 s each on 16 vCPUs (Intel Xeon).", "melt and quench of the insulator on the channel with PET-MAD, 10 runs (292 atoms): 984 to 1,915 s each on 16 vCPUs (AMD EPYC, Intel Xeon).", "r²SCAN relaxation of the stack in our DFT code, 10 runs (388 atoms): 193 to 281 s each on 16 vCPUs (Intel Xeon)."]}